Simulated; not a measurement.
{"formula": "Ba2Pd12As7", "space_group": "P-3", "property": "relaxed structure and formation energy", "method": {"name": "r²SCAN", "program": "dft", "known_error": "On compounds other than oxides and halides in our tests, it missed measured formation enthalpies by 0.06 eV per atom and volumes by 1.6% on average. Its competing phases and elements may have used any of our builds. Put on one zero, their energies agreed within 0.13 meV per atom in nine of ten, but about one magnetic run in fifty ended in another state."}, "notes": ["A learned potential took the relaxation's first steps, and DFT finished it. No distortion of lower symmetry was looked for, except any that an order of spins or orbitals brings, so the crystal may be unstable against one.", "The hull is built from a list of measured and predicted phases of these elements, in the same method. Most of those were relaxed by a learned potential and then loosely by DFT, which in a few left the potential's cell as it was.", "In our tests the cohesive energies of 22 transition metals missed by 0.4 eV per atom on average, and a compound carries its elements' errors in proportion.", "The states at the Fermi level are averaged over about 0.1 eV.", "A label such as Pd1 counts that element's sites, in the structure's order.", "The formation energy is relative to bcc Ba, fcc Pd (ferromagnetic in r²SCAN, unlike the real metal; the moments lower that metal by about 10 meV per Pd atom) and black As (not its usual form).", "Our list of phases has no other structure of this formula, so none was compared."], "structure": {"cell": {"a": 10.155, "c": 4.237}, "sites": [["Ba", "2d", "1/3", "2/3", 0.254], ["Pd", "6g", 0.0533, 0.4315, 0.7502], ["Pd", "6g", 0.1115, 0.2469, 0.2782], ["As", "1a", 0, 0, 0], ["As", "6g", 0.1037, 0.704, 0.7546]], "relaxed_in": "r²SCAN", "before_relaxation": {"source": "a calculated one from the Alexandria database", "space_group": "P-3", "cell": {"a": 10.253, "c": 4.254}, "sites": [["Ba", "2d", "1/3", "2/3", 0.2538], ["Pd", "6g", 0.0531, 0.4314, 0.7527], ["Pd", "6g", 0.1114, 0.2485, 0.2745], ["As", "1a", 0, 0, 0], ["As", "6g", 0.1053, 0.7049, 0.7534]]}}, "values": {"formation_energy_eV_per_atom": -0.597, "energy_above_hull_meV_per_atom": 35, "cohesive_energy_eV_per_atom": 4.09, "band_gap_eV": 0.0, "states_at_fermi_level_per_eV_per_atom": 0.58, "unenhanced_sommerfeld_coefficient_mJ_per_K2_per_mol_of_atoms": 1.38, "density_g_per_cm3": 9.11, "volume_Å3_per_atom": 18.02, "magnetic_order": "none", "dimensions_of_bonding": 3, "is_polar": false, "nearest_neighbours_Å": {"Pd–As": 2.47, "Ba–As": 3.31}, "neighbours": {"Ba": "6 As at 3.31 Å [BaAs₆ trigonal prism; 3 more As at 4.14 Å]", "Pd1": "4 As at 2.55 to 2.64 Å and 5 Pd at 2.83 to 3.16 Å [PdAs₄ tetrahedron, angles 107 to 116°]", "Pd2": "4 As at 2.47 to 2.82 Å and 7 Pd at 2.83 to 3.21 Å", "As1": "6 Pd at 2.47 Å [AsPd₆ octahedron, angles 81 to 99°]", "As2": "7 Pd at 2.48 to 2.82 Å and 2 Ba at 3.31 Å"}, "shortest_distances_of_other_pairs_Å": {"Ba–Pd": 3.38}, "lowest_mixture_of_other_formulas": [{"formula": "BaPd5As3", "space_group": "Cmcm", "share_of_atoms": 0.839, "formation_energy_eV_per_atom": -0.675, "structure_is_from": "Alexandria"}, {"formula": "Pd7As3", "space_group": "R-3", "share_of_atoms": 0.139, "formation_energy_eV_per_atom": -0.376, "structure_is_by_analogy": true}, {"formula": "BaPd4As6", "space_group": "C2/c", "share_of_atoms": 0.022, "formation_energy_eV_per_atom": -0.605, "structure_is_by_analogy": true}], "energy_above_that_mixture_meV_per_atom": 35}, "notes_on_the_results": {"notes": ["Through its 6 As, Ba shares faces with 2 Ba, edges with 12 Pd, and corners with 18 Pd. Through its 4 As, Pd1 shares edges with 3 Ba and 5 Pd, and corners with 2 Ba and 14 Pd (Pd–As–Pd 110 to 146°). Through its 4 As, Pd2 shares edges with 1 Ba and 5 Pd, and corners with 4 Ba and 13 Pd (Pd–As–Pd 68 to 180°).", "The relaxed crystal is itself among the listed phases, one from Alexandria.", "No lower state came from starting with parallel spins."]}, "run_times": {"relaxation_and_ground_state": ["The learned potential PET-MAD, first guess at the structure, which DFT may not use (21 atoms): 14 s on 4 vCPUs (AMD EPYC).", "r²SCAN single point, 2 runs (21 atoms): 32 s (84 k-points, light settings) and 49 s (24 k-points, spin-polarised) on 4 vCPUs (Intel Xeon).", "r²SCAN single point, 3 runs (21 atoms): from 21 s (84 k-points, spin-polarised, light settings) to 45 s (300 k-points) on 16 vCPUs (Intel Xeon), summing to 88 s.", "r²SCAN relaxation (21 atoms, 144 k-points, 5 steps): 27 s on 16 vCPUs (Intel Xeon).", "r²SCAN single point with band energies (21 atoms, 144 k-points, bands at 116 k-points): 28 s on 16 vCPUs (AMD EPYC).", "Together these used 44 vCPU-minutes."]}}